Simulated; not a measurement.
{"formula": "C12H16CuN4O4", "space_group": "P2_1/c", "property": "band gap and magnetic moments under pressure", "method": {"name": "r²SCAN+rVV10, from cells of slightly less and more volume with the shape and atoms relaxed, at 0 K", "program": "dft", "known_error": "In our tests of r²SCAN on nine mostly stiff crystals without moments, the gap's dE/d ln V was on average 1.0 eV from the measured one and its dE/dP 7 meV per GPa, though a soft crystal's error per GPa can be many times that, and those tests say nothing of a magnet's slopes."}, "notes": ["Its molecules, chains or layers are only weakly bound to one another, so the modulus, and any slope per GPa, is rough.", "The remaining notes are on the crystal's structure and ground state.", "r²SCAN binds monovalent Cu in oxides too weakly against divalent Cu and the metal, by about 0.1 eV for each Cu atom in our test against measurement. So it makes Cu₂O unstable against CuO and Cu, though the real one is stable.", "Without a U, the gap in r²SCAN+rVV10 of a compound with moments on an open d shell can be several times too narrow.", "r²SCAN+rVV10 can choose the wrong magnetic order, or give one to a crystal that really has none."], "caution": "Some of these results are doubtful; see the notes after them.", "values": {"gap_slope_with_pressure_meV_per_GPa": -30.7, "gap_slope_with_log_volume_eV": 0.53, "least_direct_gap_slope_with_log_volume_eV": 0.54, "log_moment_slope_with_log_volume": null, "hydrostatic_bulk_modulus_GPa": 17.3}, "structure": {"cell": {"a": 5.589, "b": 8.545, "c": 14.702, "beta": 104.73}, "sites": [["N", "4e", 0.1214, 0.0274, 0.1382], ["N", "4e", 0.3163, 0.5167, 0.7856], ["H", "4e", 0.0385, 0.7465, 0.3398], ["H", "4e", 0.1563, 0.0846, 0.5448], ["H", "4e", 0.2128, 0.1924, 0.3474], ["H", "4e", 0.1859, 0.0059, 0.6588], ["H", "4e", 0.2899, 0.6031, 0.0734], ["H", "4e", 0.3368, 0.6805, 0.6779], ["H", "4e", 0.3808, 0.5956, 0.9238], ["H", "4e", 0.4973, 0.7147, 0.8475], ["Cu", "2a", 0, 0, 0], ["C", "4e", 0.0765, 0.1501, 0.1919], ["C", "4e", 0.1984, 0.1249, 0.284], ["C", "4e", 0.2666, 0.5711, 0.6969], ["C", "4e", 0.2737, 0.0143, 0.6006], ["C", "4e", 0.4764, 0.5936, 0.8676], ["C", "4e", 0.4914, 0.5902, 0.5078], ["O", "4e", 0.2778, 0.6456, 0.5035], ["O", "4e", 0.3159, 0.1689, 0.9772]], "relaxed_in": "r²SCAN+rVV10", "starting_structure": "a measured one from the Crystallography Open Database"}, "ground_state": {"method": "r²SCAN+rVV10", "program": "dft", "energy_above_hull_meV_per_atom": 186, "band_gap_eV": 1.42, "magnetic_order": "ferromagnetic", "kind_of_order_is_decided_in_this_method": false}, "notes_on_the_results": {"notes": ["With 2% less and more volume (steps of 0.02 in ln V), and the shape and atoms relaxed, in the same magnetic order, the pressure changes by +0.37 and −0.32 GPa, which is a bulk modulus of 17.3 GPa. Each 1% of volume changes a by 0.21%, b by 0.66% and c by 0.21%, and the angles too.", "The r²SCAN+rVV10 gap changes by −10 meV when squeezed and by +11 meV when stretched, so dE/d ln V is 0.53 eV and dE/dP is −30.7 meV per GPa.", "The gap stays direct, so the least direct gap has nearly the same slope.", "The moments are too weak for a slope, at 0.031 μB per atom. From the squeezed cell to the stretched one, the integral of the spin density's size is 0.031, 0.031 and 0.031 μB per atom.", "A slope of under 1 eV in the volume is within the method's error, so even its sign is unsure.", "The remaining notes are on the crystal's structure and ground state.", "Its volume ends 5% smaller than in the measured structure from which it began. The calculation leaves out thermal and zero-point expansion.", "The magnetic order is undecided, since the lowest states are too close to rank with confidence."]}, "run_times": {"this_property": ["r²SCAN+rVV10 relaxation in a fixed cell, 9 runs (74 atoms, 60 k-points, spin-polarised): from 57 s (1 step) to 3.5 min (9 steps) on 16 vCPUs (AMD EPYC), summing to 18 min.", "r²SCAN+rVV10 single point with band energies, 3 runs (74 atoms, 60 k-points, spin-polarised): from 38 s (bands at 43 k-points) to 58 s (bands at 37 k-points) on 16 vCPUs (AMD EPYC), summing to 2.5 min.", "Together these used 5.6 vCPU-hours."]}}